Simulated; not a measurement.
{"formula": "La5Cu19P12", "space_group": "P-62m", "property": "electric field gradients and quadrupole couplings", "method": {"name": "r²SCAN", "program": "dft", "known_error": "In our tests on 74 crystals, 83 quadrupole couplings of various elements lay typically 10% from the measured ones, and within 25% four times in five, though small ones can be far off."}, "notes": ["The gradients are for atoms at rest. Vzz is the tensor's principal value of largest size. A coupling is the size of eQVzz/h, for the isotope's tabulated quadrupole moment Q (Stone, IAEA, INDC(NDS)-0833, 2021). A site's number counts its element's sites in the structure's order.", "The remaining notes are on the crystal's structure and ground state.", "The crystal lies 9 meV per atom above another structure of this formula, one built by analogy with a form of Ce₅Cu₁₉P₁₂, in space group Cm.", "A real form can lie above another if it is made at high pressure or temperature. DFT can also misrank two forms, as r²SCAN puts rutile above anatase, and hcp Co above bcc."], "caution": "Some of these results are doubtful; see the notes after them.", "values": {"sites": {"La1": {"Vzz_1e21_V_per_m2": -5.46, "asymmetry": 0.0, "isotope": "139La", "quadrupole_coupling_size_MHz": 27.2, "highest_NQR_line_MHz": 5.83}, "La2": {"Vzz_1e21_V_per_m2": 2.87, "asymmetry": 0.85, "isotope": "139La", "quadrupole_coupling_size_MHz": 14.3, "highest_NQR_line_MHz": 2.82}, "Cu1": {"Vzz_1e21_V_per_m2": 8.39, "asymmetry": 0.0, "Vzz_axis": "along c", "isotope": "63Cu", "quadrupole_coupling_size_MHz": 44.6, "highest_NQR_line_MHz": 22.3}, "Cu2": {"Vzz_1e21_V_per_m2": 0.73, "asymmetry": 0.88, "Vzz_axis": "at right angles to c", "isotope": "63Cu", "quadrupole_coupling_size_MHz": 3.9, "highest_NQR_line_MHz": 2.19}, "Cu3": {"Vzz_1e21_V_per_m2": -1.99, "asymmetry": 0.55, "Vzz_axis": "at right angles to c", "isotope": "63Cu", "quadrupole_coupling_size_MHz": 10.6, "highest_NQR_line_MHz": 5.55}, "Cu4": {"Vzz_1e21_V_per_m2": 2.37, "asymmetry": 0.41, "Vzz_axis": "at right angles to c (towards a neighbouring P)", "isotope": "63Cu", "quadrupole_coupling_size_MHz": 12.6, "highest_NQR_line_MHz": 6.47}, "Cu5": {"Vzz_1e21_V_per_m2": 1.66, "asymmetry": 0.18, "Vzz_axis": "along c", "isotope": "63Cu", "quadrupole_coupling_size_MHz": 8.84, "highest_NQR_line_MHz": 4.44}, "P1": {"Vzz_1e21_V_per_m2": 3.04, "asymmetry": 0.92}, "P2": {"Vzz_1e21_V_per_m2": 1.09, "asymmetry": 0.4}, "P3": {"Vzz_1e21_V_per_m2": 2.85, "asymmetry": 0.66}}}, "structure": {"cell": {"a": 12.702, "c": 3.977}, "sites": [["La", "2c", "1/3", "2/3", 0], ["La", "3g", 0.1943, 0, 0.5], ["Cu", "1a", 0, 0, 0], ["Cu", "3f", 0.5499, 0, 0], ["Cu", "3g", 0.7107, 0, 0.5], ["Cu", "6j", 0.1686, 0.7903, 0], ["Cu", "6k", 0.1166, 0.4852, 0.5], ["P", "3f", 0.371, 0, 0], ["P", "3f", 0.8237, 0, 0], ["P", "6k", 0.1734, 0.6953, 0.5]], "relaxed_in": "r²SCAN", "starting_structure": "a calculated one from the Materials Project"}, "ground_state": {"method": "r²SCAN", "program": "dft", "energy_above_hull_meV_per_atom": 9, "magnetic_order": "none"}, "notes_on_the_results": {"notes": ["At Cu2, a coarser mesh of k-points changes the gradient by 6%.", "By Löwdin's projections, Cu1's d orbitals hold 9.68 electrons, and dxy + dx²−y² − (dxz + dyz)/2 − dz² is −0.05, with z along the axis of Vzz; Cu3's d orbitals hold 9.72 electrons, and dxy + dx²−y² − (dxz + dyz)/2 − dz² is +0.02, with z along the axis of Vzz; Cu4's d orbitals hold 9.72 electrons, and dxy + dx²−y² − (dxz + dyz)/2 − dz² is −0.04, with z along the axis of Vzz. These counts move charge from anions to cations, so they compare only between sites with like neighbours, and to about 0.03 electron. A positive imbalance makes Vzz more positive, but uneven p orbitals, which aren't counted, often outweigh it.", "At La1, La2, P1, P2 and P3, a coarser mesh of k-points may change the gradient by up to a quarter, or by 0.04 × 10²¹ V/m² where it is small.", "Where the asymmetry is near 1, Vzz's sign and axis say little."]}, "run_times": {"this_property": ["r²SCAN single point with electric field gradients, 2 runs (36 atoms): 72 s (208 k-points) and 72 s (176 k-points) on 16 vCPUs (AMD EPYC).", "r²SCAN single point (36 atoms, 208 k-points): 93 s on 16 vCPUs (AMD EPYC).", "Together these used 63 vCPU-minutes."]}}